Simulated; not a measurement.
{"formula": "KNaSnF6", "space_group": "Pna2_1", "property": "Raman spectrum", "method": {"name": "harmonic modes at Γ, from force constants, Born charges and Raman tensors by perturbation theory in r²SCAN, with Placzek's formula for a powder's areas at 532 nm and 300 K, off resonance", "program": "The DFT code, with our own scripts for the modes, their symmetries and their areas", "known_error": "In our tests on 40 insulators, half of 110 measured Raman lines were met within 1.4%, and nine in ten within 7%; the line of largest area was the one that is measured strongest in 8 of 10 crystals (whose spectra we took from memory), and no efficiency was set against a measured one."}, "notes": ["Strongest means of largest area. Widths aren't calculated, and a narrow line may stand taller.", "Only a few kinds of bond are examined in naming a mode's motion, so it may also stretch others.", "Stability away from Γ wasn't calculated.", "The values leave out spin–orbit coupling.", "The remaining notes are on the crystal's structure and ground state.", "The gap of a halide in r²SCAN is typically 25 to 35% too narrow, by our tests."], "caution": "Some of these results are doubtful; see the notes after them.", "structure": {"cell": {"a": 11.779, "b": 5.977, "c": 8.11}, "sites": [["K", "4a", 0.0445, 0.0386, 0], ["Na", "4a", 0.1478, 0.5563, 0.2459], ["Sn", "4a", 0.1355, 0.5512, 0.7439], ["F", "4a", 0.0105, 0.2875, 0.282], ["F", "4a", 0.0408, 0.2814, 0.7027], ["F", "4a", 0.125, 0.6497, 0.5129], ["F", "4a", 0.141, 0.4538, 0.9763], ["F", "4a", 0.2092, 0.8342, 0.8069], ["F", "4a", 0.2198, 0.8996, 0.197]], "relaxed_in": "r²SCAN", "starting_structure": "a measured one from the Crystallography Open Database"}, "values": {"lines_allowed_by_symmetry": 105, "strongest_line_cm-1": 575, "strongest_line_percent_of_area": 41, "strongest_line_efficiency_1e-9_per_cm_per_sr": 23, "total_efficiency_1e-9_per_cm_per_sr": 56, "lines": [{"frequency_cm-1": 42, "symmetry": "A2", "area_percent_of_strongest": null, "kinetic_energy_and_motion": "Sn 41%, F 35%, K 16%; shifts SnF₆ groups"}, {"frequency_cm-1": 50, "symmetry": "A1", "area_percent_of_strongest": null, "kinetic_energy_and_motion": "Sn 46%, F 40%; shifts SnF₆ groups"}, {"frequency_cm-1": 51, "symmetry": "B2", "area_percent_of_strongest": "<1", "kinetic_energy_and_motion": "F 46%, Sn 43%; shifts SnF₆ groups"}, {"frequency_cm-1": 56, "symmetry": "B1", "area_percent_of_strongest": "<1", "kinetic_energy_and_motion": "Sn 47%, F 39%; shifts SnF₆ groups"}, {"frequency_cm-1": 62, "symmetry": "A2", "area_percent_of_strongest": "<1", "kinetic_energy_and_motion": "F 41%, Sn 35%, K 19%; shifts SnF₆ groups"}, {"frequency_cm-1": 63, "symmetry": "A1", "area_percent_of_strongest": "<1", "kinetic_energy_and_motion": "F 53%, Sn 40%; shifts SnF₆ groups"}, {"frequency_cm-1": 72, "symmetry": "B2", "area_percent_of_strongest": "<1", "kinetic_energy_and_motion": "F 46%, Sn 46%; shifts SnF₆ groups"}, {"frequency_cm-1": 74, "symmetry": "B1", "area_percent_of_strongest": "<1", "kinetic_energy_and_motion": "Sn 52%, F 37%; shifts SnF₆ groups"}, {"frequency_cm-1": 77, "symmetry": "A2", "area_percent_of_strongest": "<1", "kinetic_energy_and_motion": "F 48%, K 28%, Sn 23%"}, {"frequency_cm-1": 80, "symmetry": "A1", "area_percent_of_strongest": "<1", "kinetic_energy_and_motion": "K 48%, F 37%"}, {"frequency_cm-1": 82, "symmetry": "A2", "area_percent_of_strongest": "<1", "kinetic_energy_and_motion": "F 59%, Sn 38%; shifts SnF₆ groups"}, {"frequency_cm-1": 87, "symmetry": "B1", "area_percent_of_strongest": "<1", "kinetic_energy_and_motion": "F 82%; turns SnF₆ groups"}, {"frequency_cm-1": 91, "symmetry": "B2", "area_percent_of_strongest": "<1", "kinetic_energy_and_motion": "K 58%, F 38%"}, {"frequency_cm-1": 91, "symmetry": "A1", "area_percent_of_strongest": "<1", "kinetic_energy_and_motion": "F 91%; turns SnF₆ groups"}, {"frequency_cm-1": 92, "symmetry": "B1", "area_percent_of_strongest": "<1", "kinetic_energy_and_motion": "F 73%, K 18%; turns SnF₆ groups"}, {"frequency_cm-1": 95, "symmetry": "B2", "area_percent_of_strongest": "<1", "kinetic_energy_and_motion": "F 77%; turns SnF₆ groups"}, {"frequency_cm-1": 99, "symmetry": "A2", "area_percent_of_strongest": "<1", "kinetic_energy_and_motion": "F 89%; turns SnF₆ groups"}, {"frequency_cm-1": 104, "symmetry": "B2", "area_percent_of_strongest": "<1", "kinetic_energy_and_motion": "F 91%; turns SnF₆ groups"}, {"frequency_cm-1": 107, "symmetry": "A1", "area_percent_of_strongest": 3, "kinetic_energy_and_motion": "F 85%; turns SnF₆ groups"}, {"frequency_cm-1": 110, "symmetry": "B1", "area_percent_of_strongest": "<1", "kinetic_energy_and_motion": "F 90%; turns SnF₆ groups"}, {"frequency_cm-1": 110, "symmetry": "A2", "area_percent_of_strongest": "<1", "kinetic_energy_and_motion": "K 55%, F 38%"}, {"frequency_cm-1": 118, "symmetry": "A1", "area_percent_of_strongest": "<1", "kinetic_energy_and_motion": "F 51%, K 38%"}, {"frequency_cm-1": 119, "symmetry": "B1", "area_percent_of_strongest": "<1", "kinetic_energy_and_motion": "K 63%, F 28%"}, {"frequency_cm-1": 120, "symmetry": "A2", "area_percent_of_strongest": "<1", "kinetic_energy_and_motion": "F 47%, K 40%"}, {"frequency_cm-1": 126, "symmetry": "A1", "area_percent_of_strongest": "<1", "kinetic_energy_and_motion": "K 74%, F 16%"}, {"frequency_cm-1": 130, "symmetry": "A2", "area_percent_of_strongest": "<1", "kinetic_energy_and_motion": "F 67%, K 28%; turns SnF₆ groups"}, {"frequency_cm-1": 134, "symmetry": "B2", "area_percent_of_strongest": "<1", "kinetic_energy_and_motion": "K 55%, F 33%"}, {"frequency_cm-1": 136, "symmetry": "A2", "area_percent_of_strongest": "<1", "kinetic_energy_and_motion": "K 75%, F 17%"}, {"frequency_cm-1": 137, "symmetry": "B1", "area_percent_of_strongest": "<1", "kinetic_energy_and_motion": "K 68%, F 17%"}, {"frequency_cm-1": 139, "symmetry": "A1", "area_percent_of_strongest": "<1", "kinetic_energy_and_motion": "K 74%, F 21%"}, {"frequency_cm-1": 146, "symmetry": "B2", "area_percent_of_strongest": "<1", "kinetic_energy_and_motion": "F 59%, K 29%"}, {"frequency_cm-1": 148, "symmetry": "A2", "area_percent_of_strongest": "<1", "kinetic_energy_and_motion": "F 77%, Na 17%; bends SnF₆ groups"}, {"frequency_cm-1": 154, "symmetry": "B1", "area_percent_of_strongest": "<1", "kinetic_energy_and_motion": "K 52%, F 39%"}, {"frequency_cm-1": 155, "symmetry": "B2", "area_percent_of_strongest": "<1", "kinetic_energy_and_motion": "K 57%, F 37%"}, {"frequency_cm-1": 156, "symmetry": "B1", "area_percent_of_strongest": "<1", "kinetic_energy_and_motion": "F 73%, K 21%; bends SnF₆ groups"}, {"frequency_cm-1": 160, "symmetry": "A1", "area_percent_of_strongest": "<1", "kinetic_energy_and_motion": "F 69%, K 20%; bends SnF₆ groups"}, {"frequency_cm-1": 163, "symmetry": "B2", "area_percent_of_strongest": "<1", "kinetic_energy_and_motion": "F 73%, Na 15%; bends SnF₆ groups"}, {"frequency_cm-1": 164, "symmetry": "A2", "area_percent_of_strongest": "<1", "kinetic_energy_and_motion": "F 76%, K 18%; bends SnF₆ groups"}, {"frequency_cm-1": 164, "symmetry": "B1", "area_percent_of_strongest": "<1", "kinetic_energy_and_motion": "F 73%; bends SnF₆ groups"}, {"frequency_cm-1": 164, "symmetry": "A1", "area_percent_of_strongest": "<1", "kinetic_energy_and_motion": "F 86%; bends SnF₆ groups"}, {"frequency_cm-1": 171, "symmetry": "B2", "area_percent_of_strongest": "<1", "kinetic_energy_and_motion": "F 78%; bends SnF₆ groups"}, {"frequency_cm-1": 173, "symmetry": "B1", "area_percent_of_strongest": "<1", "kinetic_energy_and_motion": "F 69%; bends SnF₆ groups"}, {"frequency_cm-1": 175, "symmetry": "A2", "area_percent_of_strongest": 1, "kinetic_energy_and_motion": "F 83%; bends SnF₆ groups"}, {"frequency_cm-1": 176, "symmetry": "A1", "area_percent_of_strongest": 2, "kinetic_energy_and_motion": "F 75%, Na 22%; bends SnF₆ groups"}, {"frequency_cm-1": 181, "symmetry": "B2", "area_percent_of_strongest": "<1", "kinetic_energy_and_motion": "F 60%, K 22%; bends SnF₆ groups"}, {"frequency_cm-1": 196, "symmetry": "B1", "area_percent_of_strongest": "<1", "kinetic_energy_and_motion": "Na 48%, F 39%"}, {"frequency_cm-1": 198, "symmetry": "A2", "area_percent_of_strongest": "<1", "kinetic_energy_and_motion": "Na 61%, F 32%"}, {"frequency_cm-1": 201, "symmetry": "B2", "area_percent_of_strongest": "<1", "kinetic_energy_and_motion": "Na 49%, F 37%"}, {"frequency_cm-1": 202, "symmetry": "A1", "area_percent_of_strongest": "<1", "kinetic_energy_and_motion": "Na 52%, F 43%"}, {"frequency_cm-1": 206, "symmetry": "B1", "area_percent_of_strongest": "<1", "kinetic_energy_and_motion": "F 63%, Na 31%; bends SnF₆ groups"}, {"frequency_cm-1": 206, "symmetry": "A2", "area_percent_of_strongest": 1, "kinetic_energy_and_motion": "Na 50%, F 41%"}, {"frequency_cm-1": 212, "symmetry": "A1", "area_percent_of_strongest": 2, "kinetic_energy_and_motion": "Na 52%, F 45%"}, {"frequency_cm-1": 216, "symmetry": "B2", "area_percent_of_strongest": 1, "kinetic_energy_and_motion": "Na 52%, F 43%"}, {"frequency_cm-1": 219, "symmetry": "B2", "area_percent_of_strongest": 3, "kinetic_energy_and_motion": "F 47%, Na 44%"}, {"frequency_cm-1": 220, "symmetry": "A1", "area_percent_of_strongest": 3, "kinetic_energy_and_motion": "F 71%, Na 17%; bends SnF₆ groups"}, {"frequency_cm-1": 225, "symmetry": "B1", "area_percent_of_strongest": 1, "kinetic_energy_and_motion": "F 63%, Na 34%"}, {"frequency_cm-1": 228, "symmetry": "A2", "area_percent_of_strongest": "<1", "kinetic_energy_and_motion": "F 64%, Na 31%; bends SnF₆ groups"}, {"frequency_cm-1": 231, "symmetry": "B2", "area_percent_of_strongest": "<1", "kinetic_energy_and_motion": "F 71%; bends SnF₆ groups"}, {"frequency_cm-1": 231, "symmetry": "A1", "area_percent_of_strongest": "<1", "kinetic_energy_and_motion": "F 79%, Na 16%; bends SnF₆ groups"}, {"frequency_cm-1": 232, "symmetry": "B1", "area_percent_of_strongest": "<1", "kinetic_energy_and_motion": "F 62%, Na 28%; bends SnF₆ groups"}, {"frequency_cm-1": 232, "symmetry": "A2", "area_percent_of_strongest": "<1", "kinetic_energy_and_motion": "F 74%, Na 17%; bends SnF₆ groups"}, {"frequency_cm-1": 239, "symmetry": "A1", "area_percent_of_strongest": "<1", "kinetic_energy_and_motion": "F 70%, Na 23%; bends SnF₆ groups"}, {"frequency_cm-1": 251, "symmetry": "B1", "area_percent_of_strongest": 7, "kinetic_energy_and_motion": "F 82%; bends SnF₆ groups"}, {"frequency_cm-1": 252, "symmetry": "B2", "area_percent_of_strongest": 3, "kinetic_energy_and_motion": "F 78%; bends SnF₆ groups"}, {"frequency_cm-1": 252, "symmetry": "A2", "area_percent_of_strongest": "<1", "kinetic_energy_and_motion": "F 84%; bends SnF₆ groups"}, {"frequency_cm-1": 253, "symmetry": "B2", "area_percent_of_strongest": 11, "kinetic_energy_and_motion": "F 90%; bends SnF₆ groups"}, {"frequency_cm-1": 260, "symmetry": "B1", "area_percent_of_strongest": 1, "kinetic_energy_and_motion": "F 76%; bends SnF₆ groups"}, {"frequency_cm-1": 261, "symmetry": "A1", "area_percent_of_strongest": 3, "kinetic_energy_and_motion": "F 87%; bends SnF₆ groups"}, {"frequency_cm-1": 262, "symmetry": "A1", "area_percent_of_strongest": 3, "kinetic_energy_and_motion": "F 60%, Sn 21%, Na 19%; bends SnF₆ groups"}, {"frequency_cm-1": 265, "symmetry": "A2", "area_percent_of_strongest": "<1", "kinetic_energy_and_motion": "F 78%; bends SnF₆ groups"}, {"frequency_cm-1": 266, "symmetry": "B1", "area_percent_of_strongest": 5, "kinetic_energy_and_motion": "F 89%; bends SnF₆ groups"}, {"frequency_cm-1": 268, "symmetry": "B2", "area_percent_of_strongest": "<1", "kinetic_energy_and_motion": "F 73%, Sn 16%; bends SnF₆ groups"}, {"frequency_cm-1": 275, "symmetry": "A1", "area_percent_of_strongest": 2, "kinetic_energy_and_motion": "F 62%, Na 20%, Sn 18%; bends SnF₆ groups"}, {"frequency_cm-1": 276, "symmetry": "A2", "area_percent_of_strongest": "<1", "kinetic_energy_and_motion": "F 61%, Na 19%, Sn 18%; bends SnF₆ groups"}, {"frequency_cm-1": 286, "symmetry": "A2", "area_percent_of_strongest": "<1", "kinetic_energy_and_motion": "F 78%; bends SnF₆ groups"}, {"frequency_cm-1": 288, "symmetry": "B2", "area_percent_of_strongest": 1, "kinetic_energy_and_motion": "F 67%, Na 19%; bends SnF₆ groups"}, {"frequency_cm-1": 296, "symmetry": "B1", "area_percent_of_strongest": 1, "kinetic_energy_and_motion": "F 61%, Na 23%, Sn 15%; bends SnF₆ groups"}, {"frequency_cm-1": 297, "symmetry": "A1", "area_percent_of_strongest": 3, "kinetic_energy_and_motion": "F 79%; bends SnF₆ groups"}, {"frequency_cm-1": 301, "symmetry": "A2", "area_percent_of_strongest": 2, "kinetic_energy_and_motion": "F 77%, Na 17%; bends SnF₆ groups"}, {"frequency_cm-1": 304, "symmetry": "B2", "area_percent_of_strongest": 2, "kinetic_energy_and_motion": "F 80%; bends SnF₆ groups"}, {"frequency_cm-1": 312, "symmetry": "B1", "area_percent_of_strongest": "<1", "kinetic_energy_and_motion": "F 69%, Na 20%; bends SnF₆ groups"}, {"frequency_cm-1": 453, "symmetry": "A1", "area_percent_of_strongest": 2, "kinetic_energy_and_motion": "F 98%; stretches Sn–F antisymmetrically"}, {"frequency_cm-1": 457, "symmetry": "B1", "area_percent_of_strongest": "<1", "kinetic_energy_and_motion": "F 98%; stretches Sn–F antisymmetrically"}, {"frequency_cm-1": 460, "symmetry": "A2", "area_percent_of_strongest": 3, "kinetic_energy_and_motion": "F 98%; stretches Sn–F antisymmetrically"}, {"frequency_cm-1": 464, "symmetry": "B2", "area_percent_of_strongest": "<1", "kinetic_energy_and_motion": "F 98%; stretches Sn–F antisymmetrically"}, {"frequency_cm-1": 471, "symmetry": "A1", "area_percent_of_strongest": 4, "kinetic_energy_and_motion": "F 99%; stretches Sn–F antisymmetrically"}, {"frequency_cm-1": 475, "symmetry": "A2", "area_percent_of_strongest": "<1", "kinetic_energy_and_motion": "F 98%; stretches Sn–F antisymmetrically"}, {"frequency_cm-1": 477, "symmetry": "B2", "area_percent_of_strongest": 1, "kinetic_energy_and_motion": "F 100%; stretches Sn–F antisymmetrically"}, {"frequency_cm-1": 495, "symmetry": "B1", "area_percent_of_strongest": "<1", "kinetic_energy_and_motion": "F 97%; stretches Sn–F antisymmetrically"}, {"frequency_cm-1": 537, "symmetry": "A1", "area_percent_of_strongest": 17, "kinetic_energy_and_motion": "F 81%, Sn 19%; stretches Sn–F antisymmetrically"}, {"frequency_cm-1": 537, "symmetry": "B1", "area_percent_of_strongest": "<1", "kinetic_energy_and_motion": "F 84%, Sn 16%; stretches Sn–F antisymmetrically"}, {"frequency_cm-1": 544, "symmetry": "B2", "area_percent_of_strongest": 1, "kinetic_energy_and_motion": "F 82%, Sn 17%; stretches Sn–F antisymmetrically"}, {"frequency_cm-1": 547, "symmetry": "A2", "area_percent_of_strongest": "<1", "kinetic_energy_and_motion": "F 83%, Sn 16%; stretches Sn–F antisymmetrically"}, {"frequency_cm-1": 547, "symmetry": "A1", "area_percent_of_strongest": 8, "kinetic_energy_and_motion": "F 83%, Sn 17%; stretches Sn–F antisymmetrically"}, {"frequency_cm-1": 554, "symmetry": "B1", "area_percent_of_strongest": "<1", "kinetic_energy_and_motion": "F 82%, Sn 18%; stretches Sn–F antisymmetrically"}, {"frequency_cm-1": 555, "symmetry": "B2", "area_percent_of_strongest": "<1", "kinetic_energy_and_motion": "F 85%; stretches Sn–F"}, {"frequency_cm-1": 556, "symmetry": "A1", "area_percent_of_strongest": 2, "kinetic_energy_and_motion": "F 81%, Sn 18%; stretches Sn–F antisymmetrically"}, {"frequency_cm-1": 561, "symmetry": "A2", "area_percent_of_strongest": "<1", "kinetic_energy_and_motion": "F 81%, Sn 18%; stretches Sn–F antisymmetrically"}, {"frequency_cm-1": 562, "symmetry": "B2", "area_percent_of_strongest": "<1", "kinetic_energy_and_motion": "F 80%, Sn 20%; stretches Sn–F antisymmetrically"}, {"frequency_cm-1": 566, "symmetry": "A2", "area_percent_of_strongest": "<1", "kinetic_energy_and_motion": "F 90%; stretches Sn–F"}, {"frequency_cm-1": 569, "symmetry": "B1", "area_percent_of_strongest": "<1", "kinetic_energy_and_motion": "F 78%, Sn 22%; stretches Sn–F antisymmetrically"}, {"frequency_cm-1": 575, "symmetry": "B1", "area_percent_of_strongest": 24, "kinetic_energy_and_motion": "F 97%; stretches Sn–F"}, {"frequency_cm-1": 575, "symmetry": "A1", "area_percent_of_strongest": 100, "kinetic_energy_and_motion": "F 97%; stretches Sn–F"}, {"frequency_cm-1": 582, "symmetry": "B2", "area_percent_of_strongest": "<1", "kinetic_energy_and_motion": "F 92%; stretches Sn–F"}, {"frequency_cm-1": 588, "symmetry": "A2", "area_percent_of_strongest": "<1", "kinetic_energy_and_motion": "F 85%; stretches Sn–F"}], "optical_modes_by_where_symmetry_allows_them": {"Raman": "27A2", "Raman and infrared": "26A1 + 26B1 + 26B2"}, "mean_electronic_permittivity": 1.9}, "ground_state": {"method": "r²SCAN", "program": "dft", "energy_above_hull_meV_per_atom": 0, "magnetic_order": "none"}, "notes_on_the_results": {"notes": ["Its lines under 50 cm⁻¹ aren't counted among the strongest, in the shares or in the efficiencies. They lie close to the laser's own line, and their areas go nearly as the inverse square of an unsure frequency. As calculated, and in percent of the strongest line above 50 cm⁻¹, those areas are under 1 at 42 and 5 at 50 cm⁻¹.", "A spectrum might not resolve the strongest and the line at 574.9 cm⁻¹. As one line, they would have an efficiency of 28.2 × 10⁻⁹ per cm and steradian, but only vibrations that symmetry makes equal count as one line here.", "In the vibration at 575 cm⁻¹, with the largest move of an atom taken as 0.1 Å, the first-order changes of length include +0.02 to +0.11 Å for Sn–F (1.97 to 2.00 Å long, and changing most at 1.97), −0.09 to 0.00 Å for Na–F (2.20 to 2.45 Å long, and changing most at 2.20) and −0.04 to −0.01 Å for K–F (2.71 to 2.81 Å long, and changing most at 2.74).", "For the three strongest lines above 50 cm⁻¹, the sites with at least 15% of the kinetic energy are: F5 (37%), F3 (22%) and F6 (21%) in the A1 line at 575 cm⁻¹; F5 (34%), F3 (27%) and F6 (18%) in the B1 line at 575 cm⁻¹; F1 (28%), F6 (21%), F2 (20%) and Sn (19%) in the A1 line at 537 cm⁻¹. An element's sites are numbered in the structure's order.", "Polar modes are given at their transverse frequencies, with only the Raman area that is scattered within about 15 cm⁻¹ of those. Their longitudinal and oblique waves scatter at other frequencies, up to 603 cm⁻¹, and are left out of the lines, the total and the shares."]}, "run_times": {"this_property": ["r²SCAN DFPT Γ-point phonons, permittivity and Born charges with their ground state (36 atoms, 16 k-points, further k-points of its own for the field's response): 2.9 min on 16 vCPUs (Intel Xeon).", "r²SCAN DFPT Raman tensors and χ⁽²⁾ with their ground state (36 atoms, 12 k-points, 24-point k-mesh for the density and further k-points of its own for the field's response): 2.9 min on 16 vCPUs (Intel Xeon).", "Together these used 93 vCPU-minutes."]}}